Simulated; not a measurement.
{"title": "On fluorinated monoclinic ZrO₂(-111), with 18.0 F per nm², one Zr atom takes 1 CH₃COO in exchange for the surface's halide", "sort": "ligand exchange", "process": "A model of a step in thermal atomic layer etching. Materials and reagents are varied systematically, so this pair needn't be a known or workable etch.", "surface": "fluorinated monoclinic ZrO₂(-111), with 18.0 F per nm². The reacting atom is one of the top Zr atoms, chosen for its bonds to F. As prepared it has 5 F and 3 O as neighbours, of which 1 F is terminal. But the starting surface here is a rebuilt form that a search found, 0.85 eV below the prepared one in r²SCAN+rVV10, in which the Zr atom has already come out onto the surface, 6.4 Å from its site, and has 6 F as neighbours. An O and an F have also traded sites 8 Å from that atom, which gives 0.2 eV of that gain.", "notation": "Each energy is that of its equation's right side less the left, so it's negative where energy is released. What isn't in square brackets is a gas.", "series": [{"series": "On fluorides and fluorinated surfaces, a metal atom takes 1 CH₃COO in exchange for the surface's halide", "what_changes": "the surface", "here": "fluorinated monoclinic ZrO₂(-111), with 18.0 F per nm²"}, {"series": "On fluorinated monoclinic ZrO₂(-111), with 18.0 F per nm², one Zr atom takes 1 of an anionic ligand in exchange for the surface's halide", "what_changes": "the ligand", "here": "CH₃COO"}, {"series": "On fluorinated monoclinic ZrO₂(-111), with 18.0 F per nm², one Zr atom takes one CH₃COO after another", "what_changes": "their number", "here": 1}], "method": {"slab": "The slab was cut from the bulk crystal, with 3 trilayers, of which the lowest is held. Some of the top layer's O were each exchanged for two F, at places that were sought with the learned potential PET-MAD and ranked in r²SCAN+rVV10. That layer is an oxyfluoride, with about a quarter of the F below the surface. Its back has the same ending, which is held too. For this record DFT relaxed all but the 48 held atoms of the slab's 132 (Zr₃₆O₄₈F₄₈), in a periodic cell of 11.97 by 12.18 Å at 114° (1.33 nm²) that is 30 Å high.", "dft": "Plane-wave PAW DFT in our DFT code, with a cutoff of 570 eV (around which the plane waves fade out), the Γ point alone, Gaussian smearing of 0.02 eV and a dipole correction. Each gas is one molecule in a box, at the same cutoff. Structures were converged on r²SCAN+rVV10's own forces, to 0.03 eV/Å unless a doubt says otherwise, by our optimiser, in which a learned potential only chooses the next point. Each energy is then a single point with a search for lower electronic states, magnetic ones included. The values in HSE06-D3(BJ), rev-vdW-DF2, RPBE and ωB97M-V are such single points on r²SCAN+rVV10's structures, and not those methods' own minima or saddles. RPBE has no dispersion term, so can put a state that dispersion binds, as it does a large adsorbed molecule, far too high.", "search": "Each changed surface was searched with the potential PET-MAD-S 1.6, learned from r²SCAN without spin, with D3(BJ) added, in 480 to 768 relaxations from random starts, short hot dynamics, ligands placed anew and hops of anions. Only forms in which every ligand is whole and bonded to the reacting atom, and no other metal atom has moved by over 1.6 Å, were counted. Those counts include a deeper search, from new starts and with more moves of anions, for the starting surface, the surface with 1 CH₃COO on its Zr atom and 1 F fewer and the surface without its Zr atom and 4 F. The prepared surface stays the start unless DFT puts another form over 0.1 eV lower. A further search began from a form of the state before that DFT had relaxed. The vacancy was also searched without the limit on moves, which found nothing over 0.1 eV below the given form. More starts were then made from these states' forms and their relatives' (with other ligands, or more or fewer, on this slab or a like one), and most were first relaxed and ranked with a second learned potential. Such a start led DFT to the given form of [the starting surface], [the surface with 1 CH₃COO on its Zr atom and 1 F fewer] and [the surface without its Zr atom and 4 F]. This record's counts and times leave out that ranking, and the starts that weren't kept. Molecules' shapes and spins were searched with the learned potential OrbMol-v2. DFT relaxed the lowest one or few of each, and its own lowest is given. A lower form may exist."}, "known_errors": ["This sort missed our check against the temperatures at which chlorosilanes and TiCl₄ begin to etch fluoride powders, which tests only an order. Over 17 cases, the energy of an atom's whole removal from one flat face in r²SCAN+rVV10 put 28 of 38 like pairs (74%) in the measured order, where the mark was 75% and chance gives 50%. Those cases rest on seven slabs, and no other ligand or sort of surface was tested.", "A search with twice the effort and another seed led DFT to a form of one of the changed surfaces over 0.1 eV lower in 11 of 46 repeated cases (by up to 1.33 eV). Those repeats were made without any deeper search. On halides, slabs with 1.5 to 2.1 times the atoms changed 12 cases' energies by 0.076 eV on average (2.1% of their mean size), and by at most 0.22. VASP, on the same structures and where it found the same total moments, changed 26 cases' energies by 0.035 eV on average (1.3% of their mean size), and by at most 0.18. A finer k-mesh changed 24 cases' energies by 0.007 eV on average (0.2% of their mean size), and by at most 0.08.", "With two or more ligands on the atom, one search alone can miss a far lower form. ", "Molecules and crystals passed our check of the changes between like cases, against measured or tabulated enthalpies, which include the vibrations that these energies lack. r²SCAN+rVV10's mean errors, with their shares of the enthalpies' mean size, were 0.17 eV (5%) for 19 sublimations of halides, 0.10 eV (9%) for 13 gaseous dimers and adducts, 0.31 eV (33%) for 9 gas reactions that each exchange two to four F for Cl (half of it from InF₃ alone) and 0.33 eV (35%) for 4 reactions that form gaseous acetylacetonates. In the first two groups its values mostly lie above the enthalpies. On r²SCAN+rVV10's structures the four shares were 4, 8, 50 and 52% in HSE06-D3(BJ); 11, 10, 39 and 46% in rev-vdW-DF2; 43, 42, 41 and 53% in RPBE; 4, 5, 35 and 24% in ωB97M-V.", "Energies are electronic ones, extrapolated to no smearing, with no zero-point, thermal or entropy terms and no spin–orbit coupling. They hold for this slab and coverage, and the slab's size wasn't varied for this case.", "These are differences between minima. No barrier was calculated, nor any decomposition of the ligands, and each gas is the one written molecule, though some would condense or form larger ones."], "doubts": ["Some of these results are doubtful; see the notes after them."], "values": [{"quantity": "energy to take up the last ligand from its acid", "definition": "[the starting surface] + CH₃COOH → [the surface with 1 CH₃COO on its Zr atom and 1 F fewer] + HF", "eV": {"r²SCAN+rVV10": -0.66, "HSE06-D3(BJ)": -0.73, "rev-vdW-DF2": -0.43, "RPBE": 0.85, "ωB97M-V": -0.81}, "agreement": "The 4 methods with dispersion agree on the sign, and span 0.38 eV, or 58% of r²SCAN+rVV10's value. RPBE, without dispersion, has the opposite sign to r²SCAN+rVV10."}, {"quantity": "energy for the atom to leave with its ligands", "definition": "[the surface with 1 CH₃COO on its Zr atom and 1 F fewer] → [the surface without its Zr atom and 4 F] + ZrF₃(CH₃COO)", "eV": {"r²SCAN+rVV10": 3.42, "HSE06-D3(BJ)": 3.3, "rev-vdW-DF2": 2.7, "RPBE": 0.38, "ωB97M-V": 3.61}, "agreement": "The 4 methods with dispersion agree on the sign, and span 0.91 eV, or 27% of r²SCAN+rVV10's value. RPBE, without dispersion, has the same sign as r²SCAN+rVV10."}, {"quantity": "energy for the atom to leave as its plain halide", "definition": "[the starting surface] → [the surface without its Zr atom and 4 F] + ZrF₄", "eV": {"r²SCAN+rVV10": 2.66, "HSE06-D3(BJ)": 2.46, "rev-vdW-DF2": 2.09, "RPBE": 0.89, "ωB97M-V": 2.71}, "agreement": "The 4 methods with dispersion agree on the sign, and span 0.62 eV, or 23% of r²SCAN+rVV10's value. RPBE, without dispersion, has the same sign as r²SCAN+rVV10."}, {"quantity": "energy of the whole removal from this site", "definition": "[the starting surface] + CH₃COOH → [the surface without its Zr atom and 4 F] + ZrF₃(CH₃COO) + HF", "eV": {"r²SCAN+rVV10": 2.75, "HSE06-D3(BJ)": 2.58, "rev-vdW-DF2": 2.26, "RPBE": 1.22, "ωB97M-V": 2.8}, "agreement": "The 4 methods with dispersion agree on the sign, and span 0.54 eV, or 20% of r²SCAN+rVV10's value. RPBE, without dispersion, has the same sign as r²SCAN+rVV10."}], "notes": ["With 1 CH₃COO, 1 of the surface's own O has changed site. That state's energy includes this, on which the methods can differ much.", "With 1 CH₃COO, the Zr atom has moved 6.7 Å from its place in the rebuilt surface."], "states": {"about": "All of these are r²SCAN+rVV10's, unless a key names another method. An atom's number is its place in the cell, and a bonded neighbour is any atom within about 1.3 times the sum of the covalent radii. A slab's gap and edges are those of the whole thin slab at its k-points, surface states and underside included, so they aren't the material's own. Where a molecule has no bound empty level, its LUMO is a state of its box. The dipole is the whole cell's, and is positive where its positive end is on top. Numbers differ from state to state. Positions are those of the reacting atom, its ligands and their bonded neighbours, or of the atoms around a vacancy, with the vacuum along +z.", "each": [{"state": "the starting surface", "formula": "Zr₃₆O₄₈F₄₈", "other_starts_relaxed_by_dft_lie_higher_by_eV": [0.19, 0.33, 0.33, 0.37, 0.37, 0.43, 0.43, 0.85], "bonded_neighbours_Å": {"Zr112": "F128 1.89, F131 1.89, F95 1.90, F124 2.22, F130 2.22, F127 2.24"}, "bonds_that_tie_it_to_the_surface_Å": {"Zr112": [2.22, 2.22, 2.24]}, "bader_charges_e": {"Zr112": 2.82}, "gap_eV": {"r²SCAN+rVV10": 4.6, "HSE06-D3(BJ)": 5.74}, "band_edges_from_the_vacuum_eV": {"r²SCAN+rVV10": {"highest_filled": -9.79, "lowest_empty": -5.18}, "HSE06-D3(BJ)": {"highest_filled": -10.65, "lowest_empty": -4.91}}, "dipole_e_Å": -0.2, "positions_Å": "F95 0.27 -3.77 18.82; Zr112 -0.48 -2.16 18.16; F124 -1.20 -0.70 16.65; F127 0.88 -2.41 16.40; F128 -1.99 -1.82 19.26; F130 -1.85 -3.40 16.92; F131 0.73 -0.84 18.77"}, {"state": "the surface with 1 CH₃COO on its Zr atom and 1 F fewer", "formula": "Zr₃₆C₂H₃O₅₀F₄₇", "other_starts_relaxed_by_dft_lie_higher_by_eV": [0.3, 0.43, 0.49, 0.49, 0.66, 1.29, 1.36, 1.42, 1.44], "bonded_neighbours_Å": {"Zr112": "F101 1.88, F129 1.89, F131 2.07, F125 2.20, F128 2.21, O135 2.09"}, "bonds_that_tie_it_to_the_surface_Å": {"Zr112": [2.07, 2.2, 2.21]}, "ligands'_bonds_to_metal_atoms_Å": ["CH₃COO: O132–Zr98 2.59, O132–Zr107 2.26, O135–Zr112 2.09"], "rise_from_its_starting_place_Å": -0.07, "bader_charges_e": {"Zr112": 2.83, "O132": -1.28, "O135": -1.26, "sum over the ligands": -0.63}, "gap_eV": {"r²SCAN+rVV10": 4.54, "HSE06-D3(BJ)": 5.68}, "band_edges_from_the_vacuum_eV": {"r²SCAN+rVV10": {"highest_filled": -9.15, "lowest_empty": -4.61}, "HSE06-D3(BJ)": {"highest_filled": -10.03, "lowest_empty": -4.35}}, "dipole_e_Å": 0.19, "positions_Å": "Zr98 -4.22 5.46 14.26; F101 -5.16 0.32 19.14; Zr107 -4.45 2.07 14.63; Zr112 -5.98 1.66 18.09; F125 -6.73 3.11 16.61; F128 -4.59 1.11 16.46; F129 -7.22 2.38 19.32; F131 -7.26 0.42 17.03; O132 -3.98 3.69 16.14; C133 -3.89 3.87 17.40; C134 -3.08 4.98 17.96; O135 -4.50 3.12 18.22; H136 -3.12 4.95 19.05; H137 -2.05 4.91 17.61; H138 -3.47 5.94 17.62"}, {"state": "CH₃COOH", "formula": "C₂H₄O₂", "bonded_neighbours_Å": {"H1": "O2 0.97"}, "bader_charges_e": {"H1": 0.59, "O5": -1.23}}, {"state": "HF", "formula": "HF", "bonded_neighbours_Å": {"H1": "F2 0.92"}, "bader_charges_e": {"H1": 0.72, "F2": -0.72}}, {"state": "the surface without its Zr atom and 4 F", "formula": "Zr₃₅O₄₈F₄₄", "other_starts_relaxed_by_dft_lie_higher_by_eV": [0.06, 0.09, 0.1, 0.12, 0.15, 1.17, 1.21, 1.3, 1.33, 1.37], "bonded_neighbours_Å": {"F123": "Zr105 1.89", "F126": "Zr111 1.89", "F121": "Zr102 1.89", "Zr105": "F123 1.89, F99 2.23, O92 2.12, O109 2.15, O89 2.19, O86 2.23, O79 2.25", "F124": "Zr106 1.90", "Zr112": "F127 1.88, F117 2.12, F100 2.24, F114 2.41, O85 2.06, O109 2.15, O89 2.16", "Zr106": "F124 1.90, F119 2.19, O88 2.11, O108 2.13, O85 2.16, O91 2.25, O80 2.30"}, "gap_eV": {"r²SCAN+rVV10": 4.55, "HSE06-D3(BJ)": 5.69}, "dipole_e_Å": 0.01, "positions_Å": "Zr105 8.45 9.46 14.56; Zr106 14.61 13.20 14.60; Zr112 11.37 10.92 15.24; F121 5.50 10.90 16.69; F123 8.24 9.57 16.44; F124 14.81 12.93 16.47; F126 4.81 7.33 17.01"}, {"state": "ZrF₃(CH₃COO)", "formula": "ZrC₂H₃O₂F₃", "bonded_neighbours_Å": {"Zr1": "F2 1.90, F4 1.90, F3 1.90, O5 2.17, O8 2.23, C6 2.57"}, "bader_charges_e": {"Zr1": 2.74, "F2": -0.69, "F3": -0.69, "F4": -0.69, "O5": -1.24, "O8": -1.25}, "homo_lumo_gap_eV": {"r²SCAN+rVV10": 6.02, "HSE06-D3(BJ)": 7.37}, "positions_Å": "Zr1 10.75 8.29 8.02; F2 11.04 9.32 9.58; F3 11.67 6.67 8.39; F4 11.65 8.96 6.49; O5 8.95 7.09 7.80; C6 8.23 8.11 7.54; C7 6.78 7.95 7.27; O8 8.80 9.24 7.52; H9 6.65 7.28 6.42; H10 6.31 7.47 8.13; H11 6.31 8.91 7.07"}, {"state": "ZrF₄", "formula": "ZrF₄", "bonded_neighbours_Å": {"Zr1": "F5 1.90, F3 1.90, F2 1.90, F4 1.90"}, "bader_charges_e": {"Zr1": 2.75, "F5": -0.69}}]}, "notes_on_the_results": {"doubts": ["In the surface with 1 CH₃COO on its Zr atom and 1 F fewer, 5 atoms that lay over 6 Å from the site have moved by over 0.9 Å, so its energy includes a wider rearrangement, and may depend on the cell."]}, "run_times": ["r²SCAN+rVV10 relaxation in our DFT code, with the learned potential PET-MAD choosing the steps, 40 runs (127 to 138 atoms): 41 to 341 s each on 16 vCPUs (AMD EPYC, AMD EPYC 9755, Intel Xeon).", "r²SCAN+rVV10 single point in our DFT code, with a search for lower electronic states, 40 runs (127 to 138 atoms): 79 to 818 s each on 16 vCPUs (AMD EPYC, AMD EPYC 9755, Intel Xeon).", "search for low forms with the learned potential PET-MAD and D3(BJ), 9 runs (127 to 138 atoms): 953 to 5,855 s each on 16 vCPUs (AMD EPYC, Intel Xeon).", "search for low forms with the learned potential PET-MAD and D3(BJ), 2 runs (132 atoms): 2,909 to 4,368 s each on 32 vCPUs (AMD EPYC, Intel Xeon).", "rev-vdW-DF2 single point in our DFT code, with a search for lower electronic states, 4 runs (127 to 138 atoms): 92 to 174 s each on 16 vCPUs (AMD EPYC 9755).", "RPBE single point in our DFT code, with a search for lower electronic states, 4 runs (127 to 138 atoms): 79 to 119 s each on 16 vCPUs (AMD EPYC 9755).", "HSE06-D3(BJ) single point in our DFT code, with a search for lower electronic states, 4 runs (127 to 138 atoms): 18 to 22 s each on one H100.", "ωB97M-V single point in our DFT code, with a search for lower electronic states, 4 runs (127 to 138 atoms): 46 to 65 s each on one H100.", "search for a molecule's low forms with the learned potential OrbMol-v2, 4 runs (2 to 11 atoms): 13 to 41 s each on 8 vCPUs (AMD EPYC, Intel Xeon).", "r²SCAN+rVV10 relaxation of a molecule in our DFT code, with the learned potential OrbMol-v2 choosing the steps, 4 runs (2 to 11 atoms): 12 to 52 s each on 16 vCPUs (AMD EPYC).", "r²SCAN+rVV10 single point of a molecule in our DFT code, with a search for lower electronic states, 4 runs (2 to 11 atoms): 32 to 85 s each on 8 vCPUs (AMD EPYC, AMD EPYC 9755).", "rev-vdW-DF2 single point of a molecule in our DFT code, with a search for lower electronic states, 4 runs (2 to 11 atoms): 18 to 51 s each on 8 vCPUs (AMD EPYC, AMD EPYC 9755).", "RPBE single point of a molecule in our DFT code, with a search for lower electronic states, 4 runs (2 to 11 atoms): 9 to 30 s each on 8 vCPUs (AMD EPYC).", "HSE06-D3(BJ) single point of a molecule in our DFT code, with a search for lower electronic states, 2 runs (2 to 8 atoms): 19 to 28 s each on 8 vCPUs (AMD EPYC).", "ωB97M-V single point of a molecule in our DFT code, with a search for lower electronic states, 2 runs (2 to 8 atoms): 66 to 117 s each on 8 vCPUs (AMD EPYC).", "HSE06-D3(BJ) single point of a molecule in our DFT code, with a search for lower electronic states (11 atoms): 10 s on one H100.", "ωB97M-V single point of a molecule in our DFT code, with a search for lower electronic states (11 atoms): 17 s on one H100.", "HSE06-D3(BJ) single point of a molecule in our DFT code, with a search for lower electronic states (5 atoms): 12 s on one H200.", "ωB97M-V single point of a molecule in our DFT code, with a search for lower electronic states (5 atoms): 14 s on one H200."]}